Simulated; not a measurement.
{"conductor": "MoSi2 (C11b)", "grain_boundary": "asymmetric 60° boundary (-9 3 4)/(-5 -1 20)", "guest": "H", "series": ["3.32 guests per nm² at the asymmetric 60° boundary (-9 3 4)/(-5 -1 20) of MoSi2 (C11b)"], "method_of_the_energies": "Plane-wave PAW DFT in our DFT code, at 0 K, without vibrations or spin–orbit coupling. The periodic cell has 305 atoms, and two boundaries about 17 Å apart, which an inversion makes alike. r²SCAN relaxed its atoms (to 0.015 eV/Å, on a coarser mesh, and without the program's test for saddles) and its third vector. The energies are single points on a mesh of 16 k-points in the whole zone, in a single layer along the normal, with a Gaussian smearing of 0.15 eV extrapolated to none, and with the search for lower electronic states on. Those in PBEsol and RPBE are on r²SCAN's structures, scaled evenly to each method's own bulk volume. The plane waves fade out smoothly around 540 eV in r²SCAN, 510 eV in PBEsol and 510 eV in RPBE. The segregation energy is the mean cost of moving a guest to the boundary from the perfect crystal, so a negative one favours the boundary. In the perfect crystal the guest is taken as an added atom, and has the lowest of 3 forms that r²SCAN relaxed, in holes that a learned potential proposed. That cell is fixed, and has 288 sites and 36 k-points. Any of the host's formula units that are gained or lost count at the bulk's energy. The clean boundary has the same cutoffs and k-points.", "method_of_the_resistance": "Landauer transmission at zero bias between two semi-infinite perfect crystals, from plane-wave PAW DFT in our DFT code, in r²SCAN, PBEsol and LAK (the meta-GGA of Lebeda, Aschebrock and Kümmel), all on one structure. The junction's potential comes from a slab of 514 atoms, with about 20 Å or more of each crystal, k-points that span 38 Å or more, a Gaussian smearing of 0.1 eV and no search for lower electronic states. Each crystal's potential comes from a bulk run of its own. The plane waves fade out smoothly around 540 eV in r²SCAN, 510 eV in PBEsol and 570 eV in LAK. The conductance per area, G, is averaged over the electrons' energies at 300 K, with the atoms at rest, and is summed over 114 inequivalent k-points in r²SCAN, on a fixed mesh of 16×14. With G₁ and G₂ the perfect crystals' ballistic conductances, the specific resistance is 1/G − (1/G₁ + 1/G₂)/2, a formula that takes the arriving electrons' directions to be randomised. 1 fΩ m² is 10⁻¹⁵ Ω m². The junction is one boundary of the periodic cell, cut midway to the next on each side, and not relaxed again. The program's second, refined self-consistent run was left out.", "structure_found_by": "The clean boundary is the lowest that r²SCAN relaxed after a search on learned potentials. Each of its repeats was given 4 guests. 4 independent searches, and one more from their best, made 5,197 trials on the learned PET-MAD-XS, many with annealing, that varied the guests' places and the host's atoms. The learned PET-MAD ranked the best, and another learned potential annealed the lowest again. r²SCAN relaxed 21 candidates, and this is the lowest that ended soundly, as the relaxation's mesh ranked them. No larger repeat was tried, and the search kept the boundary to a layer about 10 Å thick. The host could rebuild, so the added resistance includes any change of the host's own form, and the segregation energy any gain that the clean boundary's search had missed.", "tests": "For three lone O and C atoms at such boundaries in Ru and Cu, finer meshes at the boundary changed the segregation energy by at most 0.025 eV (2.5%). A finer sum over k-points, with 15 Å of each crystal in place of 11, changed the added resistance by at most 3% of itself. Thicker grains weren't tested with a guest. Without one, grains about 1.7 times as thick changed the resistance by 7% in MoSi2, by 4% in Cu and by under 2% in seven other conductors. On 15 ordered grain boundaries in 11 conductors, 25 Å of each crystal in the slab changed the resistance by at most 0.5%. As a second code, SIESTA with TBtrans repeated 21 of our smaller general boundaries and faults in PBEsol, on the same structures and by the same formula. Of those, 9 had guests, and all were drawn at random. Our DFT code's whole resistance differed from SIESTA's by a median 0.9%, and by at most 19%.", "lab_check": "We found no usable measurement of what a known amount of an impurity adds to a boundary's resistance. On elemental metals' clean boundaries this method missed its lab check, as in earlier studies, since real polycrystals resisted up to several times as much. These energies haven't been compared with measurements.", "geometry": {"chosen": "At random, from the boundaries with unlike planes on the two sides that fit a small periodic cell, are turned by over 15° and lie over 10° from a symmetric one. It stands for a general boundary, but isn't a draw from a real film's.", "lower grain": {"plane": "(-9 3 4)", "along_x": "[-1 -3 0]"}, "upper grain": {"plane": "(-5 -1 20)", "along_x": "[-3 -5 -1]"}, "disorientation_deg": 60, "that_smallest_equivalent_rotation's_axis_from_the_boundary's_normal_deg": 64, "largest_strain_of_either_grain_in_the_plane_percent": 0.14, "r²SCAN_lattice_constants_A": [3.202, 3.202, 7.818]}, "doubts": ["Some of these results are doubtful; see the notes after them."], "guests_per_nm2": 3.32, "segregation_energy_eV": {"r²SCAN": -1.2, "PBEsol": -1.08, "RPBE": -1.07}, "resistance": {"r²SCAN": {"specific_resistance_fOhm_m2": 32.2, "conductance_per_fOhm_m2": 0.02495, "perfect_crystal's_ballistic_conductance_per_fOhm_m2": {"lower grain": 0.117, "upper grain": 0.138}, "percent_of_channels_reflected": {"lower grain": 78.7, "upper grain": 81.9}, "percent_that_must_reflect_for_want_of_a_channel_at_the_same_wavevector_of_this_cell": {"lower grain": 25.0, "upper grain": 36.0}, "change_in_the_resistance_on_every_other_k_point_percent": -2.4}, "PBEsol": {"specific_resistance_fOhm_m2": 26.7, "conductance_per_fOhm_m2": 0.02966, "perfect_crystal's_ballistic_conductance_per_fOhm_m2": {"lower grain": 0.129, "upper grain": 0.157}, "percent_of_channels_reflected": {"lower grain": 77.0, "upper grain": 81.1}, "percent_that_must_reflect_for_want_of_a_channel_at_the_same_wavevector_of_this_cell": {"lower grain": 18.0, "upper grain": 32.0}, "change_in_the_resistance_on_every_other_k_point_percent": -7.3}, "LAK": {"specific_resistance_fOhm_m2": 41.6, "conductance_per_fOhm_m2": 0.01981, "perfect_crystal's_ballistic_conductance_per_fOhm_m2": {"lower grain": 0.105, "upper grain": 0.121}, "percent_of_channels_reflected": {"lower grain": 81.2, "upper grain": 83.6}, "percent_that_must_reflect_for_want_of_a_channel_at_the_same_wavevector_of_this_cell": {"lower grain": 34.0, "upper grain": 42.0}, "change_in_the_resistance_on_every_other_k_point_percent": 6.7}}, "its_range_across_methods_as_percent_of_their_mean": 44.6, "resistivity_that_one_such_boundary_across_a_line_every_10_nm_would_add_uOhm_cm": {"r²SCAN": 322, "PBEsol": 267, "LAK": 416}, "the_clean_boundary": {"r²SCAN_energy_J_m2": 1.73, "specific_resistance_fOhm_m2": {"r²SCAN": 21.0, "PBEsol": 18.4, "LAK": 26.2}}, "added_resistance": {"fOhm_m2": {"r²SCAN": 11.2, "PBEsol": 8.2, "LAK": 15.4}, "as_percent_of_the_clean": {"r²SCAN": 53.1, "PBEsol": 44.5, "LAK": 58.9}, "agreement": "Every method has the resistance rise.", "fOhm_m2_on_every_other_k_point": {"r²SCAN": 10.2, "PBEsol": 7.0, "LAK": 15.0}}, "the_boundary": {"about": "In r²SCAN, against the perfect crystal with as many atoms. An atom is disturbed if its dozen or so nearest neighbours lie, as a root mean square, over 0.26 Å from their places on either side, where one of the wrong element counts as missing. Those counts, the distances and the holes are of the host's atoms alone. A guest's neighbours reach to 1.25 times its shortest bond to another element, allowing for the atoms' sizes.", "guests": [{"height_over_the_boundary's_plane_A": -0.1, "neighbours_A": [["Mo", 1.79]], "Voronoi_volume_A3": 11.8, "Bader_charge_e": -0.42}, {"height_over_the_boundary's_plane_A": 0.7, "neighbours_A": [["Mo", 1.77]], "Voronoi_volume_A3": 11.8, "Bader_charge_e": -0.4}, {"height_over_the_boundary's_plane_A": -1.4, "neighbours_A": [["Mo", 1.85], ["Si", 1.87], ["Mo", 1.87]], "Voronoi_volume_A3": 10.7, "Bader_charge_e": -0.41}, {"height_over_the_boundary's_plane_A": -1.5, "neighbours_A": [["Si", 1.81], ["Mo", 1.82], ["Mo", 1.93]], "Voronoi_volume_A3": 9.8, "Bader_charge_e": -0.39}], "the_guest_in_the_bulk": {"sort": "an added atom", "neighbours_A": [["Si", 1.8], ["Si", 1.8], ["Mo", 1.84], ["Mo", 1.84]], "Voronoi_volume_A3": 7.6, "Bader_charge_e": -0.62}, "with_the_guests": {"repeat's_area_A2": 120.6, "excess_volume_A3_per_A2": 0.39, "disturbed_atoms_per_nm2": 39.8, "thickness_of_their_layer_A": 6.8, "change_in_pairs_within_2.92_A_per_nm2": {"Si–Si": -4.1, "Si–Mo": -14.9, "Mo–Mo": 0.8}, "shortest_distances_A": {"Si–Si": {"here": 2.25, "in_the_bulk": 2.58}, "Si–Mo": {"here": 2.4, "in_the_bulk": 2.6}, "Mo–Mo": {"here": 2.64, "in_the_bulk": 3.2}}, "roomiest_hole's_distance_to_its_atoms_A": {"here": 2.21, "in_the_bulk": 1.73}}, "clean": {"repeat's_area_A2": 120.6, "excess_volume_A3_per_A2": 0.3, "disturbed_atoms_per_nm2": 37.3, "thickness_of_their_layer_A": 6.8, "change_in_pairs_within_2.92_A_per_nm2": {"Si–Si": -2.5, "Si–Mo": -14.9, "Mo–Mo": 0.8}, "shortest_distances_A": {"Si–Si": {"here": 2.27, "in_the_bulk": 2.58}, "Si–Mo": {"here": 2.43, "in_the_bulk": 2.6}, "Mo–Mo": {"here": 2.59, "in_the_bulk": 3.2}}, "roomiest_hole's_distance_to_its_atoms_A": {"here": 2.07, "in_the_bulk": 1.73}}}, "structure": {"repeat_in_the_plane_A": [[10.1225, 0.0, 0.0], [1.0175, 11.9165, 0.0]], "lower_crystal": {"fills_the_heights_below_A": 0.0, "vectors_A": [[10.1225, 0.0, 0.0], [1.0175, 11.9165, 0.0], [2.0227, -4.0297, 0.3325]], "atoms_A": [["Mo", 9.109, -1.842, -0.831], ["Si", 9.111, 0.744, -0.385], ["Si", 9.112, 3.285, 0.053]]}, "atoms_between_A": [["Si", 9.113, 3.287, 0.051], ["Mo", 7.087, 9.902, 0.163], ["Si", 4.05, 4.602, 0.281], ["Si", 2.031, 11.175, 0.383], ["Mo", 9.114, 5.871, 0.5], ["Si", 6.074, 0.57, 0.612], ["Si", 4.05, 7.146, 0.72], ["Mo", 1.014, 1.845, 0.822], ["Si", 9.111, 8.455, 0.948], ["Si", 6.074, 3.115, 1.054], ["Mo", 4.054, 9.73, 1.166], ["Si", 1.017, 4.429, 1.276], ["Si", 9.113, 11.0, 1.383], ["Mo", 6.076, 5.701, 1.492], ["Si", 3.036, 0.4, 1.616], ["Si", 1.018, 6.976, 1.715], ["Mo", 8.099, 1.672, 1.819], ["Si", 6.077, 8.286, 1.947], ["Si", 3.04, 2.946, 2.051], ["Mo", 1.017, 9.56, 2.155], ["Si", 8.102, 4.256, 2.274], ["Si", 6.08, 10.829, 2.385], ["Mo", 3.037, 5.532, 2.489], ["Si", 10.125, 0.226, 2.603], ["Si", 8.097, 6.801, 2.726], ["Mo", 5.064, 1.501, 2.827], ["Si", 3.036, 8.113, 2.954], ["Si", 10.132, 2.768, 3.038], ["Mo", 8.091, 9.385, 3.14], ["Si", 5.062, 4.095, 3.274], ["Si", 3.041, 10.655, 3.379], ["Mo", 10.132, 5.355, 3.486], ["Si", 7.092, 0.052, 3.6], ["Si", 5.069, 6.634, 3.715], ["Mo", 2.02, 1.334, 3.803], ["Si", 10.126, 7.952, 3.934], ["Si", 7.083, 2.606, 4.045], ["Mo", 5.068, 9.21, 4.154], ["Si", 2.023, 3.911, 4.272], ["Si", 10.12, 10.486, 4.387], ["Mo", 7.078, 5.178, 4.471], ["Si", 5.043, 11.803, 4.616], ["Si", 2.016, 6.47, 4.736], ["Mo", 9.119, 1.156, 4.796], ["Si", 7.104, 7.759, 4.973], ["Si", 4.049, 2.451, 5.034], ["Mo", 2.026, 9.042, 5.149], ["Si", 9.123, 3.721, 5.227], ["Si", 7.096, 10.33, 5.379], ["Mo", 4.043, 5.029, 5.48], ["Si", 2.025, 11.633, 5.576], ["Si", 9.123, 6.295, 5.685], ["Mo", 6.062, 0.987, 5.789], ["Si", 4.049, 7.599, 5.93], ["Mo", 9.143, 8.918, 6.071], ["Si", 1.014, 2.264, 6.098], ["Si", 6.083, 3.555, 6.315], ["Si", 4.053, 10.136, 6.368], ["Mo", 1.003, 4.834, 6.477], ["Si", 9.102, 11.497, 6.559], ["Si", 6.057, 6.127, 6.714], ["Mo", 3.04, 0.834, 6.745], ["Si", 0.954, 7.426, 7.017], ["Si", 8.05, 2.059, 7.029], ["Mo", 6.063, 8.738, 7.148], ["Si", 3.025, 3.434, 7.253], ["H", 8.335, 6.456, 7.312], ["Mo", 8.133, 4.649, 7.346], ["Si", 0.921, 9.985, 7.368], ["H", 7.845, 9.15, 7.401], ["Si", 6.055, 11.318, 7.546], ["Si", 2.98, 5.92, 7.702], ["Mo", 10.077, 0.651, 7.804], ["Si", 5.032, 1.967, 8.007], ["Mo", 3.029, 8.615, 8.118], ["Si", 10.006, 3.216, 8.255], ["Si", 3.084, 11.227, 8.398], ["Mo", 4.964, 4.509, 8.481], ["Si", 10.055, 5.836, 8.745], ["H", 7.257, 1.801, 8.747], ["Mo", 7.361, 6.579, 8.978], ["Si", 4.861, 7.049, 8.998], ["Mo", 10.088, 8.397, 9.231], ["Si", 7.563, 9.038, 9.248], ["Si", 5.01, 9.717, 9.338], ["Si", 9.704, 10.976, 9.388], ["H", 2.19, 5.523, 9.498], ["Si", 1.527, 1.318, 9.722], ["Si", 7.4, 11.612, 9.743], ["Mo", 3.905, 0.318, 9.835], ["Si", 8.908, 1.609, 9.993], ["Si", 2.072, 9.783, 10.013], ["Si", 3.846, 2.935, 10.213], ["Mo", 6.345, 2.231, 10.226], ["Si", 1.277, 3.559, 10.439], ["Mo", 8.926, 4.147, 10.519], ["Si", 6.442, 4.812, 10.533], ["Si", 3.818, 5.478, 10.689], ["Mo", 1.277, 6.032, 10.932], ["Si", 8.902, 6.756, 10.962], ["Si", 6.367, 7.421, 11.086], ["Mo", 3.781, 8.065, 11.19], ["Si", 8.932, 9.339, 11.422], ["Mo", 6.406, 9.989, 11.481], ["Si", 1.187, 8.362, 11.512], ["Si", 3.932, 10.633, 11.63], ["Si", 1.269, 11.29, 11.772], ["Mo", 8.933, 11.89, 11.835], ["Si", 5.379, 0.66, 11.927], ["Si", 2.841, 1.265, 12.04], ["Mo", 0.318, 1.887, 12.155], ["Si", 7.9, 2.549, 12.247], ["Si", 5.345, 3.222, 12.382], ["Mo", 2.828, 3.829, 12.504], ["Si", 10.401, 4.46, 12.598], ["Si", 7.867, 5.11, 12.723], ["Mo", 5.348, 5.776, 12.843], ["Si", 2.84, 6.393, 12.954], ["Si", 10.364, 6.957, 13.175], ["Mo", 7.889, 7.7, 13.21], ["Si", 5.348, 8.338, 13.245], ["Si", 2.835, 8.978, 13.426], ["Mo", 10.428, 9.602, 13.529], ["Si", 7.906, 10.258, 13.609], ["Si", 5.373, 10.916, 13.74], ["Mo", 2.841, 11.539, 13.821], ["Si", 9.409, 0.27, 13.938], ["Si", 6.878, 0.93, 14.057], ["Mo", 4.35, 1.554, 14.175], ["Si", 1.829, 2.193, 14.257], ["Si", 9.402, 2.838, 14.394], ["Mo", 6.879, 3.49, 14.503], ["Si", 4.355, 4.127, 14.593], ["Si", 1.81, 4.765, 14.741], ["Mo", 9.398, 5.395, 14.863], ["Si", 6.874, 6.058, 14.931], ["Si", 4.342, 6.707, 15.071], ["Mo", 1.814, 7.343, 15.195], ["Si", 9.406, 7.979, 15.294], ["Si", 6.869, 8.634, 15.404], ["Mo", 4.35, 9.281, 15.508], ["Si", 1.83, 9.906, 15.615], ["Si", 9.406, 10.564, 15.744], ["Mo", 6.881, 11.202, 15.83], ["Si", 4.356, 11.843, 15.93], ["Si", 0.799, 0.575, 16.064], ["Mo", 8.398, 1.21, 16.163], ["Si", 5.868, 1.857, 16.252], ["Si", 3.327, 2.506, 16.393], ["Mo", 0.807, 3.134, 16.494], ["Si", 8.4, 3.776, 16.597], ["Si", 5.86, 4.437, 16.725], ["Mo", 3.335, 5.07, 16.834]], "upper_crystal": {"fills_the_heights_above_A": 16.883, "vectors_A": [[10.1225, 0.0, 0.0], [1.0175, 11.9165, 0.0], [2.5322, 1.9283, 0.3319]], "atoms_A": [["Mo", 3.335, 5.07, 16.834], ["Si", 2.322, 6.014, 19.06], ["Si", 1.326, 6.942, 21.246]]}}, "notes_on_the_results": {"doubts": ["The host has changed its form, which the added resistance includes. With the guests taken out again, r²SCAN relaxes it to 0.15 eV a repeat above the clean form, where it has 44.9 fΩ m² against the clean form's 21.0.", "This crystal has few states at its Fermi level, so a defect's energy settles slowly with the cell. Neither the bulk's cell nor the boundary's is shown to be large enough for the segregation energy.", "This conductor has so few channels that over a quarter find none across the boundary at the same wavevector of this repeat. A boundary with no short repeat may resist quite differently.", "In r²SCAN, PBEsol and LAK: a crystal has few channels. ", "Of the clean boundary. In LAK: the sum over k-points may be over 5% off."]}, "run_times": ["search for the boundary's low forms, on the learned potentials PET-MAD-XS and PET-MAD, 5 runs: 6,764 to 6,818 s each on 32 vCPUs (AMD EPYC).", "anneals by molecular dynamics, and relaxations with a learned potential, and not DFT (305 atoms): 823 s on one shared H100.", "r²SCAN relaxation of a form of the boundary, in our DFT code, 21 runs (305 atoms): 341 to 1,421 s each on 16 vCPUs (AMD EPYC, AMD EPYC 9755, AMD EPYC 9R45, Intel Xeon, Intel Xeon 6975P-C, Intel Xeon Platinum 8488C).", "r²SCAN single points of the grains' perfect crystals, in our DFT code, 2 runs (3 atoms): 8 to 13 s each on one H200.", "r²SCAN relaxation of the clean boundary, in our DFT code (297 atoms): 10 s on one H200.", "relaxations of the guest in the perfect crystal's holes, on the learned potential PET-MAD (289 atoms): 219 s on 32 vCPUs (Intel Xeon).", "r²SCAN relaxation of the guest in the perfect crystal, in our DFT code, 3 runs (289 atoms): 14 to 19 s each on one H100.", "r²SCAN single point of the perfect supercell, in our DFT code, 2 runs (288 atoms): 10 to 56 s each on one H100.", "r²SCAN single point of the guest in the perfect crystal, in our DFT code (289 atoms): 85 s on one H100.", "PBEsol relaxation of the bulk, in our DFT code (3 atoms): 36 s on 16 vCPUs (AMD EPYC).", "PBEsol single point of the guest in the perfect crystal, in our DFT code (289 atoms): 55 s on one H100.", "PBEsol single point of the perfect supercell, in our DFT code (288 atoms): 30 s on one H100.", "RPBE relaxation of the bulk, in our DFT code (3 atoms): 35 s on 16 vCPUs (AMD EPYC).", "RPBE single point of the guest in the perfect crystal, in our DFT code (289 atoms): 59 s on one H100.", "RPBE single point of the perfect supercell, in our DFT code (288 atoms): 33 s on one H100.", "r²SCAN single point of the bicrystal with its guests, in our DFT code (305 atoms): 115 s on one H100.", "PBEsol single point of the bicrystal with its guests, in our DFT code (305 atoms): 74 s on one H100.", "PBEsol single points of the grains' perfect crystals, in our DFT code (3 atoms): 12 s on one H200.", "RPBE single point of the bicrystal with its guests, in our DFT code (305 atoms): 96 s on one H100.", "RPBE single points of the grains' perfect crystals, in our DFT code (3 atoms): 14 s on one H200.", "r²SCAN single point of the bicrystal, in our DFT code (297 atoms): 120 s on one H200.", "PBEsol single point of the bicrystal, in our DFT code (297 atoms): 55 s on one H200.", "RPBE single point of the bicrystal, in our DFT code (297 atoms): 58 s on one H200.", "r²SCAN transmission in our DFT code, 2 runs (510 to 514 atoms): 1,428 to 1,429 s each on one H100.", "PBEsol transmission in our DFT code (514 atoms): 561 s on one H100.", "LAK transmission in our DFT code (514 atoms): 1,520 s on one H100.", "r²SCAN transmission in our DFT code (510 atoms): 483 s on one H200.", "PBEsol transmission in our DFT code (510 atoms): 429 s on one H200.", "LAK transmission in our DFT code (510 atoms): 513 s on one H200.", "r²SCAN relaxation of the boundary with its guests taken out again, in our DFT code (297 atoms): 32 s on one H100."]}